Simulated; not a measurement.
{"formula": "Pd4AgP", "space_group": "C2/c", "property": "Bader charges", "method": {"name": "r²SCAN, with Bader's analysis of the density", "program": "our DFT code", "known_error": "In our tests on over 100 crystals, our DFT code's and VASP's mean charges of an element differed by 0.01 e in the median, and by about 0.3 e at most, in perchlorates, where our DFT code's match a calculation with all the electrons."}, "notes": ["Sites are numbered by element in the order of the structure's list, and are given only where an element's atoms differ by 0.05 e or more.", "A Bader charge is not an oxidation state: in a salt it's usually smaller, and in an alloy it also counts how the atoms share the space.", "Our own script averages the atoms' charges, and gives any maximum of the density on a bond between two like atoms of a non-metal or metalloid to those atoms.", "Electrons between the atoms, as in an electride, count as an atom's unless the density has a maximum there."], "values": {"mean_charges_e": {"Pd": -0.1, "Ag": 0.1, "P": 0.3}, "charges_of_unlike_sites_e": {"Pd1": -0.13, "Pd2": -0.07}, "mean_basin_volumes_Å3": {"Pd": 16.7, "Ag": 16.9, "P": 11.6}}, "structure": {"cell": {"a": 13.263, "b": 5.203, "c": 5.682, "beta": 103.39}, "sites": [["Pd", "8f", 0.0893, 0.0857, 0.9378], ["Pd", "8f", 0.1825, 0.3859, 0.617], ["Ag", "4e", 0, 0.4085, 0.25], ["P", "4c", 0.25, 0.25, 0]], "relaxed_in": "r²SCAN", "starting_structure": "a calculated one from the Alexandria database"}, "ground_state": {"method": "r²SCAN", "program": "our DFT code", "energy_above_hull_meV_per_atom": 83, "magnetic_order": "none"}, "run_times": {"this_property": ["Our DFT code, r²SCAN single point with Bader charges (12 atoms, 540 k-points): 23 s on 16 vCPUs (Intel Xeon)."]}}